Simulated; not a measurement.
{"formula": "GdWO4I", "space_group": "C2/m", "property": "electric field gradients and quadrupole couplings", "method": {"name": "r²SCAN", "program": "dft", "known_error": "In our tests on 74 crystals, none a known magnet or with a U, 83 quadrupole couplings lay typically 10% from the measured ones, but small ones can be far off, and in four salts with nearly degenerate d orbitals Fe's Mössbauer splittings were mostly 1.6 to 3 times too large."}, "notes": ["The gradients are for atoms at rest. Vzz is the tensor's principal value of largest size. A coupling is the size of eQVzz/h, for the isotope's tabulated quadrupole moment Q (Stone, IAEA, INDC(NDS)-0833, 2021). A site's number counts its element's sites in the structure's order.", "Spin–orbit coupling is left out, which can move the gradients at and beside Gd, W and I. In our tests it moved some heavy elements' by next to nothing, and Bi's in Bi₂Se₃ by over half.", "The gradient at Gd is less sure than the known error says: in our tests on three metals, Gd's was 0.4 to 1.6 times the measured one.", "We haven't compared a gradient at W with measurement, so the known error doesn't cover it.", "The gradients are those of the magnetic state, whose order, uneven filling of the orbitals or slight distortion can give a site a gradient or an asymmetry that the structure's symmetry forbids. Where it makes a site's atoms differ, the largest is given. An NQR line leaves out the hyperfine field of that order, which would split it.", "The remaining notes are on the crystal's structure and ground state.", "The gap in r²SCAN is typically 20 to 30% too narrow, by our tests.", "r²SCAN can choose the wrong magnetic order, or give one to a crystal that really has none."], "caution": "Some of these results are doubtful; see the notes after them.", "values": {"sites": {"Gd": {"Vzz_1e21_V_per_m2": 7.66, "asymmetry": 0.34, "isotope": "155Gd", "quadrupole_coupling_size_MHz": 235, "highest_NQR_line_MHz": 120}, "W": {"Vzz_1e21_V_per_m2": 18.8, "asymmetry": 0.35}, "O1": {"Vzz_1e21_V_per_m2": 2.27, "asymmetry": 0.92, "isotope": "17O", "quadrupole_coupling_size_MHz": 1.41, "highest_NQR_line_MHz": 0.377}, "O2": {"Vzz_1e21_V_per_m2": 2.67, "asymmetry": 0.52, "isotope": "17O", "quadrupole_coupling_size_MHz": 1.66, "highest_NQR_line_MHz": 0.474}, "O3": {"Vzz_1e21_V_per_m2": -3.12, "asymmetry": 0.88, "isotope": "17O", "quadrupole_coupling_size_MHz": 1.93, "highest_NQR_line_MHz": 0.521}, "I": {"Vzz_1e21_V_per_m2": 15.8, "asymmetry": 0.1, "Vzz_axis": "towards a neighbouring O", "isotope": "127I", "quadrupole_coupling_size_MHz": 263, "highest_NQR_line_MHz": 78.7}}}, "structure": {"cell": {"a": 10.924, "b": 7.254, "c": 7.127, "beta": 106.24}, "sites": [["Gd", "4i", 0.2452, 0, 0.1374], ["W", "4i", 0.3665, 0, 0.7386], ["O", "4i", 0.3058, 0, 0.481], ["O", "4i", 0.4648, 0, 0.1968], ["O", "8j", 0.1915, 0.31, 0.1492], ["I", "4i", 0.0196, 0, 0.7528]], "relaxed_in": "r²SCAN", "starting_structure": "a calculated one from the Open Quantum Materials Database"}, "ground_state": {"method": "r²SCAN", "program": "dft", "energy_above_hull_meV_per_atom": 25, "magnetic_order": "ferromagnetic", "kind_of_order_is_decided_in_this_method": false}, "notes_on_the_results": {"notes": ["By Löwdin's projections, I's p orbital along the axis of Vzz holds 1.72 electrons, and the two across it 1.84 each on average. These counts move charge from anions to cations, so they compare only between sites with like neighbours, and to about 0.03 electron. In our tests an imbalance of under 0.2 electron followed the gradient poorly.", "Where the asymmetry is near 1, Vzz's sign and axis say little.", "The remaining notes are on the crystal's structure and ground state.", "The magnetic order is undecided, since the lowest states are too close to rank with confidence.", "The gap depends on the order: in r²SCAN and on the same k-points, another state, with opposed spins and no net moment, has a gap that is 0.07 eV wider."]}, "run_times": {"this_property": ["r²SCAN single point with electric field gradients (14 atoms, 144 k-points, spin-polarised): 25 s on 16 vCPUs (AMD EPYC).", "r²SCAN single point (14 atoms, 144 k-points, spin-polarised): 68 s on 16 vCPUs (Intel Xeon).", "Together these used 25 vCPU-minutes."]}}